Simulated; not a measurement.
{"subject": "Segregation of Ta to the coincidence interface of Ru(0001) with two sheets of graphene", "series": ["Guests at the coincidence interface of Ru(0001) with two sheets of graphene, in which the guest changes", "Ta at the interfaces of Ru (hcp), in which the other material or the faces that meet changes"], "method": "Plane-wave PAW r²SCAN+rVV10, at a cutoff of 450 eV, with no spin–orbit coupling, zero-point energy or entropy. The periodic cell has 155 sites and one guest for every 0.82 nm² of the interface, 9.7 Å from its images. Its size is fixed, and its second interface, whose atoms are held, is 15.4 Å away across the Ru. The learned potential PET-MAD proposed forms at the interface from 25 starts. r²SCAN+rVV10 relaxed 8 of those forms, mostly the likeliest to be lowest. The perfect crystal, in a cell of 96 sites, was searched likewise. The starts had the guest both on sites and in holes, and an atom that it replaces goes to the perfect crystal. A guest beside a vacancy wasn't tried, and a large one may lie lower there. Nor was it tried on the sites of the C or inside that, where it may lie lower. Relaxations ran to 0.015 eV/Å, looser than the program's default, on 6 k-points with a Gaussian smearing of 0.25 eV. Each energy is a single point on 31 k-points, at a smearing of 0.15 eV, with a search for lower electronic states, extrapolated to no smearing. In those the program solves a few k-points and interpolates to the rest, which isn't its default, and the search's trials take a coarser mesh. The other cells' meshes are about as dense. The other methods are such single points on r²SCAN+rVV10's lowest structures, scaled to their own volume of Ru: rev-vdW-DF2 (390 eV, lengths × 1.0054) and RPBE+D4 (390 eV, lengths × 1.0022). Neighbours are an element's atoms up to 1.25 times as far as its nearest. A segregation energy is a form's energy less that of the guest's lowest form in the perfect crystal, so a negative one means that the interface binds it. Whether the guest would dissolve or precipitate isn't tested.", "known_errors": "In our tests on 6 cases at interfaces, twice the area moved the lowest segregation energy by 0.04 eV on average (8% of the mean size, and at most 0.11 eV), and the change in the work of separation by 0.07 eV on average (8% of the mean size, and at most 0.18 eV). Harder searches on other potentials found a form over 0.05 eV lower, in the bulk or at the interface, in none of 20 random cases, and on the faces in 4 of 20. None of those tests had a compound wire or SiO2. ", "lab_check": "Too few measurements could be compared to pass or fail our segregation energies at interfaces. Against the only one, a loosely measured enthalpy at Al's interface with Al₂O₃, r²SCAN bound the guest too weakly, by 57% of the measured size.", "clean_interface": {"method": "r²SCAN+rVV10", "surface_cells_of_wire_and_partner": [13, 16], "angle_between_their_shortest_lattice_vectors_deg": 13.9, "wire_strain_percent": 0, "partner_principal_strains_percent": [-1.0, -1.0], "wire_thickness_A": 15.4, "partner_thickness_A": 6.3, "wire_atoms_in_a_full_layer": 13, "wire_atoms_added_at_the_interface": 0, "wires_outer_layers": [{"atoms": 13, "spacing_from_the_partners_first_layer_A": 2.46}], "pairs_across_the_interface": {"Ru-C": {"shortest_A": 2.22, "within_2.66_A": {"pairs_per_nm2": 19.5, "mean_A": 2.38}}}, "work_of_separation_J_m2": 0.72, "work_of_parting_one_layer_within_the_wire_J_m2": 6.76, "found_by": "learned potentials' searches over translations and the number of the wire's atoms, with the lowest forms relaxed in r²SCAN+rVV10. The orientation and termination were chosen, and the interface was kept sharp."}, "doubts": ["Some of these results are doubtful; see the notes after them."], "in_the_perfect_crystal": [{"form": "in place of Ru", "r²SCAN+rVV10": {"site_without_the_guest": {"neighbours": "12 Ru at a mean 2.66 Å", "Voronoi_volume_A3": 13.4}, "guest_to_neighbours_A": {"Ru": [2.67, 2.67, 2.67, 2.67, 2.67, 2.67, 2.73, 2.73, 2.73, 2.73, 2.73, 2.73]}, "guest_Voronoi_volume_A3": 13.9, "largest_move_of_the_host_A": 0.03, "guest_Bader_charge_e": 1.4, "guest_Hirshfeld_moment_muB": 0.0}, "rev-vdW-DF2": {"guest_Hirshfeld_moment_muB": 0.0}, "RPBE+D4": {"guest_Hirshfeld_moment_muB": 0.0}}], "at_the_interface": [{"form": "in place of Ru, 1.3 Å from the plane (the roomiest site)", "such_places_per_nm2": 3.66, "r²SCAN+rVV10": {"site_without_the_guest": {"neighbours": "9 Ru at a mean 2.64 Å and 8 C at a mean 3.23 Å", "Voronoi_volume_A3": 14.4}, "guest_off_that_site_A": 0.56, "guest_to_neighbours_A": {"C": [2.45, 2.49, 2.56, 2.59, 2.74, 2.74], "Ru": [2.7, 2.73, 2.75, 2.78, 2.82, 2.82, 2.94, 2.97, 2.99]}, "guest_Voronoi_volume_A3": 14.3, "largest_move_of_the_host_A": 0.18, "guest_Bader_charge_e": 1.4, "guest_Hirshfeld_moment_muB": 0.0, "segregation_energy_eV": -0.5}, "rev-vdW-DF2": {"guest_Hirshfeld_moment_muB": 0.0}, "RPBE+D4": {"guest_Hirshfeld_moment_muB": 0.0}}, {"form": "in place of Ru, 3.3 Å from the plane", "such_places_per_nm2": 3.66, "r²SCAN+rVV10": {"site_without_the_guest": {"neighbours": "12 Ru at a mean 2.65 Å", "Voronoi_volume_A3": 13.2}, "guest_to_neighbours_A": {"Ru": [2.59, 2.6, 2.65, 2.71, 2.71, 2.72, 2.72, 2.72, 2.72, 2.73, 2.73, 2.73]}, "guest_Voronoi_volume_A3": 13.8, "largest_move_of_the_host_A": 0.09, "guest_Bader_charge_e": 1.46, "guest_Hirshfeld_moment_muB": 0.0, "segregation_energy_eV": -0.44}}, {"form": "in place of Ru, 3.3 Å from the plane", "such_places_per_nm2": 1.22, "r²SCAN+rVV10": {"site_without_the_guest": {"neighbours": "12 Ru at a mean 2.65 Å", "Voronoi_volume_A3": 13.2}, "guest_to_neighbours_A": {"Ru": [2.59, 2.59, 2.59, 2.71, 2.71, 2.71, 2.72, 2.72, 2.72, 2.73, 2.73, 2.73]}, "guest_Voronoi_volume_A3": 13.7, "largest_move_of_the_host_A": 0.07, "guest_Bader_charge_e": 1.46, "guest_Hirshfeld_moment_muB": 0.0, "segregation_energy_eV": -0.44}}, {"form": "in place of Ru, 1.2 Å from the plane", "such_places_per_nm2": 3.66, "r²SCAN+rVV10": {"site_without_the_guest": {"neighbours": "3 C at a mean 2.65 Å and 9 Ru at a mean 2.66 Å", "Voronoi_volume_A3": 13.5}, "guest_to_neighbours_A": {"C": [2.49, 2.66, 2.8, 3.01, 3.02], "Ru": [2.67, 2.68, 2.69, 2.73, 2.73, 2.73, 2.74, 2.74, 2.75]}, "guest_Voronoi_volume_A3": 14.2, "largest_move_of_the_host_A": 0.21, "guest_Bader_charge_e": 1.38, "guest_Hirshfeld_moment_muB": 0.0, "segregation_energy_eV": -0.39}}, {"form": "in place of Ru, 1.2 Å from the plane", "such_places_per_nm2": 3.66, "r²SCAN+rVV10": {"site_without_the_guest": {"neighbours": "3 C at a mean 2.52 Å and 9 Ru at a mean 2.67 Å", "Voronoi_volume_A3": 13.1}, "guest_to_neighbours_A": {"C": [2.48, 2.52, 2.81, 2.96], "Ru": [2.66, 2.67, 2.67, 2.69, 2.72, 2.72, 2.73, 2.73, 2.77]}, "guest_Voronoi_volume_A3": 13.9, "largest_move_of_the_host_A": 0.21, "guest_Bader_charge_e": 1.39, "guest_Hirshfeld_moment_muB": 0.0, "segregation_energy_eV": -0.36}}, {"form": "in place of Ru, 3.3 Å from the plane", "such_places_per_nm2": 3.66, "r²SCAN+rVV10": {"site_without_the_guest": {"neighbours": "12 Ru at a mean 2.65 Å", "Voronoi_volume_A3": 13.2}, "guest_to_neighbours_A": {"Ru": [2.58, 2.6, 2.63, 2.71, 2.71, 2.71, 2.71, 2.72, 2.72, 2.72, 2.73, 2.73]}, "guest_Voronoi_volume_A3": 13.8, "largest_move_of_the_host_A": 0.09, "guest_Bader_charge_e": 1.46, "guest_Hirshfeld_moment_muB": 0.0, "segregation_energy_eV": -0.36}}, {"form": "in place of Ru, 1.3 Å from the plane (the tightest site)", "such_places_per_nm2": 1.22, "r²SCAN+rVV10": {"site_without_the_guest": {"neighbours": "4 C at a mean 2.60 Å and 9 Ru at a mean 2.65 Å", "Voronoi_volume_A3": 12.8}, "guest_to_neighbours_A": {"C": [2.32, 2.7, 2.7, 2.7], "Ru": [2.61, 2.61, 2.61, 2.71, 2.71, 2.71, 2.73, 2.73, 2.73]}, "guest_Voronoi_volume_A3": 13.3, "largest_move_of_the_host_A": 0.16, "guest_Bader_charge_e": 1.39, "guest_Hirshfeld_moment_muB": 0.0, "segregation_energy_eV": -0.27}}], "lowest_form": {"segregation_energy_eV": {"r²SCAN+rVV10": -0.5, "rev-vdW-DF2": -0.54}}, "cohesion": {"method": "The cell is parted between its two materials by 13 Å of vacuum, with a dipole correction, and relaxed. The change in the work of separation is the guest's energy on the faces less that in its lowest form at the interface (Rice and Wang's measure), so a positive one strengthens it and a negative one embrittles it. This is ideal brittle parting, with no plasticity, and it matters only as far as the guest gathers there. r²SCAN+rVV10 relaxed 3 of the potential's forms on the faces. The two materials stay joined at the cell's second interface.", "lab_check": "This sort missed its lab check, of the sign of a guest's effect on adhesion. With the guest in the lowest form that counted on either face, r²SCAN (in some cases r²SCAN+rVV10) had the right sign in 12 of 13 cases where it lowers a measured adhesion, and in 6 of 11 where it raises one (3 of 11 before we found values on oxides' faces unsound, and stopped counting them). With the guest kept on the wire's face those were 9 of 13 and 9 of 11. Most of the measurements are loose, and a bare face can be far more reactive than a real one.", "with_the_guest_on_the_face_of_the_wire": {"form": "in place of Ru, 2.0 Å beneath the outermost plane of the face of Ru", "r²SCAN+rVV10": {"site_without_the_guest": {"neighbours": "12 Ru at a mean 2.65 Å", "Voronoi_volume_A3": 13.1}, "guest_to_neighbours_A": {"Ru": [2.59, 2.59, 2.59, 2.72, 2.72, 2.72, 2.72, 2.72, 2.72, 2.72, 2.72, 2.72]}, "guest_Voronoi_volume_A3": 13.7, "largest_move_of_the_host_A": 0.09, "guest_Bader_charge_e": 1.46, "guest_Hirshfeld_moment_muB": 0.0, "change_in_work_function_eV": -0.08, "segregation_energy_eV": -0.41}, "rev-vdW-DF2": {"guest_Hirshfeld_moment_muB": 0.0}, "RPBE+D4": {"guest_Hirshfeld_moment_muB": 0.0}, "change_in_work_of_separation_eV_per_guest": {"r²SCAN+rVV10": 0.08, "rev-vdW-DF2": 0.17}, "at_this_coverage": {"r²SCAN+rVV10": {"J_m2": 0.02, "percent_of_the_clean_work": 2.2}}, "on_another_form": "In RPBE+D4 the change is that of another of r²SCAN+rVV10's forms there, which lies lower in that method."}, "with_the_guest_on_the_face_of_the_other_material": {"form": "added, 1.9 Å beyond the outermost plane of the face of C", "r²SCAN+rVV10": {"guest_to_neighbours_A": {"C": [2.38, 2.38, 2.38, 2.38, 2.38, 2.38]}, "largest_move_of_the_host_A": 0.11, "guest_Bader_charge_e": 0.78, "guest_Hirshfeld_moment_muB": 3.12, "change_in_work_function_eV": -0.16, "segregation_energy_eV": 7.33}, "rev-vdW-DF2": {"guest_Hirshfeld_moment_muB": 2.94}, "RPBE+D4": {"guest_Hirshfeld_moment_muB": 3.01}, "change_in_work_of_separation_eV_per_guest": {"r²SCAN+rVV10": 7.83, "rev-vdW-DF2": 7.85, "RPBE+D4": 7.36}, "at_this_coverage": {"r²SCAN+rVV10": {"J_m2": 1.53, "percent_of_the_clean_work": 212.8}}, "agreement": "The methods agree on the sign. In r²SCAN+rVV10, rev-vdW-DF2 and RPBE+D4 it raises the work of this parting, which isn't the easiest. They span 0.49 eV, or 6% of the largest."}}, "structure": {"about": "The lowest form at the interface, relaxed in r²SCAN+rVV10, in Å, from the guest outwards. The interface is normal to z.", "cell": [[9.439, 2.335, 0.0], [-6.742, 7.006, 0.0], [-5.394, 1.557, 21.679]], "atoms": "Ta 0.00 0.00 0.00; C -0.80 -0.95 2.11; C 0.54 -1.33 2.04; C -1.15 0.41 2.25; C 1.54 -0.35 2.06; Ru 1.31 2.30 -0.54; Ru 2.68 -0.10 -0.50; C -0.14 1.39 2.35; C 1.21 1.01 2.24; Ru -1.39 2.31 -0.54; Ru 1.28 -2.41 -0.53; Ru -1.43 -2.38 -0.48; Ru -2.77 -0.04 -0.52; Ru 1.29 0.71 -2.55; Ru -1.37 0.72 -2.54; Ru -0.06 -1.57 -2.55; C -1.81 -1.92 1.82; C 0.88 -2.68 1.72; C -2.50 0.80 2.07; C 2.88 -0.73 1.77; C -0.48 2.76 2.28; C 2.21 1.99 2.08; C -3.16 -1.52 1.76; C -3.49 -0.16 1.81; Ru -0.04 3.05 -2.55; C -1.49 -3.28 1.73; Ru 2.64 -1.61 -2.57; C -0.13 -3.67 1.70; Ru -2.72 -1.59 -2.56; C -2.83 2.16 2.01; C 2.23 -3.08 1.68; C -1.82 3.12 2.06; C 3.24 -2.11 1.70; C 3.89 0.23 1.74; C 3.55 1.60 1.83; C 0.53 3.72 2.12; C 1.87 3.34 2.04; Ru -0.04 -0.05 -4.67; Ru 4.00 -2.41 -0.48; Ru -4.07 2.30 -0.55; Ru 3.99 0.73 -2.58; Ru 2.66 3.06 -2.59; Ru -2.74 3.07 -2.59; Ru -4.10 0.73 -2.58; Ru 1.30 -3.95 -2.60; Ru -1.39 -3.94 -2.57; C -4.16 2.54 1.69; C -4.86 0.22 1.73; Ru 5.35 -0.04 -0.55; Ru 1.30 2.29 -4.71; Ru 2.65 -0.05 -4.70; Ru -1.39 2.28 -4.70; Ru 1.30 -2.38 -4.70; C 0.29 0.14 5.42; Ru -2.74 -0.05 -4.70; Ru -1.40 -2.38 -4.69; Ru -5.43 -0.07 -0.50; C -0.72 -0.83 5.35; C 5.25 -0.16 1.67; C 4.58 -2.52 1.79; C 1.63 -0.25 5.35; C -0.05 1.51 5.48; C -0.39 -2.19 5.23; C -5.20 1.58 1.69; C -2.07 -0.44 5.33; C 1.97 -1.61 5.23; C 0.96 -2.58 5.18; C -1.40 1.90 5.42; C -2.41 0.93 5.35; C 2.65 0.73 5.33; C 0.97 2.48 5.42; C 5.60 -1.54 1.73; Ru 5.34 -1.61 -2.57; C 2.31 2.09 5.35; C -3.08 -1.41 5.26; C -1.40 -3.17 5.22; C 3.32 -2.00 5.22; C -1.74 3.26 5.35; C -2.75 -2.78 5.25; C -3.76 1.31 5.23; Ru 4.00 2.28 -4.71; Ru 4.00 -2.38 -4.69; C 3.99 0.34 5.26; C 0.63 3.84 5.35; Ru -4.09 2.28 -4.71; Ru -0.05 -4.71 -4.71; C -0.72 4.23 5.33; C 4.33 -1.02 5.25; C -4.43 -1.02 5.25; Ru 1.30 0.73 -6.83; Ru -1.39 0.73 -6.83; Ru -0.05 -1.60 -6.83; C -6.57 1.97 1.73; C -4.77 0.34 5.22; C -3.08 3.65 5.23; Ru 5.35 -0.05 -4.70; C -4.09 2.68 5.18; Ru 6.71 -2.39 -0.52; Ru -6.79 2.27 -0.52; C 6.94 -1.95 1.79; Ru -0.05 3.06 -6.82; Ru 2.65 -1.60 -6.83; Ru -2.74 -1.60 -6.82; C 5.68 -1.41 5.26; Ru 2.65 3.07 -6.84; Ru 4.00 0.73 -6.83; Ru 1.30 -3.94 -6.83; Ru -4.09 0.73 -6.84; C -6.12 0.73 5.23; C -5.44 3.06 5.14; Ru 6.69 -2.38 -4.70; C -6.45 2.09 5.18; Ru -0.05 1.51 8.51; Ru 1.31 -0.83 8.53; Ru -1.40 -0.83 8.53; Ru 5.35 -1.60 -6.83; Ru 4.00 -3.94 -6.84; Ru -0.05 -0.05 -8.95; Ru 2.65 1.50 8.53; Ru -2.76 1.50 8.53; Ru -0.05 -3.16 8.54; Ru 1.30 2.29 -8.97; Ru 2.65 -0.05 -8.97; Ru -1.39 2.29 -8.97; Ru 1.30 -2.38 -8.97; Ru -2.74 -0.05 -8.97; Ru -1.40 -2.38 -8.97; Ru -1.40 3.85 8.53; Ru 4.00 -0.83 8.53; Ru -2.75 -3.16 8.53; Ru -4.10 -0.83 8.53; C -7.80 2.48 5.23; Ru 4.00 2.28 -8.97; Ru 4.00 -2.38 -8.97; Ru -4.09 3.84 8.54; Ru -5.45 1.51 8.54; Ru 5.35 -0.05 -8.97; Ru 2.65 -4.72 -8.97; Ru -0.05 -0.05 10.57; Ru 8.04 -1.61 -6.84; Ru 1.30 2.28 10.57; Ru 2.65 -0.05 10.57; Ru -1.39 2.28 10.57; Ru 1.30 -2.38 10.58; Ru -2.75 -0.05 10.58; Ru -1.40 -2.38 10.58; Ru 6.69 -2.38 -8.97; Ru -4.10 2.28 10.57; Ru -4.09 -2.39 10.58; Ru -2.74 4.62 10.58; Ru -8.14 1.52 8.53; Ru -5.44 -0.05 10.57; Ru -6.79 2.28 10.57; Ru 9.39 -2.38 -8.97; Ru -9.49 2.29 10.58"}, "notes_on_the_results": {"doubts": ["In RPBE+D4, at the interface, the program questioned a state or an energy (dispersion_reference_change)."]}, "run_times": ["r²SCAN+rVV10 stresses of the perfect crystal, for its lattice, in the DFT code (2 atoms): 25 s on 16 vCPUs (AMD EPYC).", "relaxations with the learned potential PET-MAD, which propose the guest's sites, 3 runs (96 to 155 atoms): 139 to 534 s each on 16 vCPUs (AMD EPYC).", "r²SCAN+rVV10 relaxation, 20 runs (96 to 156 atoms): 114 to 3,899 s each on 8 vCPUs (AMD EPYC, AMD EPYC 9755, Intel Xeon).", "r²SCAN+rVV10 single point, with a search for lower electronic states, in the DFT code, 2 runs (96 atoms): 807 to 1,854 s each on 8 vCPUs (AMD EPYC, Intel Xeon).", "rev-vdW-DF2 stresses of the perfect crystal, for its lattice, in the DFT code (2 atoms): 16 s on 16 vCPUs (AMD EPYC).", "rev-vdW-DF2 single point, with a search for lower electronic states, in the DFT code, 2 runs (96 atoms): 487 to 1,191 s each on 8 vCPUs (AMD EPYC, Intel Xeon).", "RPBE+D4 stresses of the perfect crystal, for its lattice, in the DFT code (2 atoms): 14 s on 16 vCPUs (AMD EPYC).", "RPBE+D4 single point, with a search for lower electronic states, in the DFT code, 2 runs (96 atoms): 320 to 380 s each on 8 vCPUs (AMD EPYC).", "r²SCAN+rVV10 single point, with a search for lower electronic states, in the DFT code, 8 runs (155 atoms): 632 to 1,586 s each on 16 vCPUs (AMD EPYC, Intel Xeon, Intel Xeon Platinum 8488C).", "rev-vdW-DF2 single point, with a search for lower electronic states, in the DFT code (155 atoms): 450 s on 16 vCPUs (AMD EPYC).", "rev-vdW-DF2 single point, with a search for lower electronic states, in the DFT code (155 atoms): 34 s on one H200.", "RPBE+D4 single point, with a search for lower electronic states, in the DFT code (155 atoms): 437 s on 16 vCPUs (AMD EPYC).", "RPBE+D4 single point, with a search for lower electronic states, in the DFT code (155 atoms): 34 s on one H200.", "r²SCAN+rVV10 single point, with a search for lower electronic states, in the DFT code (155 atoms): 67 s on one H200.", "r²SCAN+rVV10 single point, with a search for lower electronic states, in the DFT code, 4 runs (155 to 156 atoms): 47 to 88 s each on one H100.", "r²SCAN+rVV10 relaxation (156 atoms): 77 s on one H100.", "rev-vdW-DF2 single point, with a search for lower electronic states, in the DFT code, 4 runs (155 to 156 atoms): 28 to 35 s each on one H100.", "RPBE+D4 single point, with a search for lower electronic states, in the DFT code, 4 runs (155 to 156 atoms): 27 to 37 s each on one H100."]}